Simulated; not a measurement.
{"material": "Au(001) on PtSi(011) (MnP structure)", "family": "metal films on silicides and a germanide", "design": {"metal": "Au(001)", "substrate": "PtSi(011)"}, "interface": "Au(001) on PtSi(011) (MnP structure)", "metal_structure": "fcc", "model": "A clean film on a clean face, at 0 K. It is strained to a common cell with at least six of its atoms to a layer, and never to a smaller one or a multiple of that, even where the two lattices match, so it usually meets the face at many different sites. The work of adhesion is the work to part them, or twice the metal's surface energy if that is less. The contact angle follows from it by the Young–Dupré equation.", "method": "r²SCAN+rVV10 with PAW at 450 eV, in the DFT code. The learned potential PET-MAD searched for the face's reconstruction and the film's placing, and DFT relaxed the lowest that it found, with the ceramic's lower half held and the film's outer layers rigid. There is no dipole correction. Each material's crystal and surface energy, and an insulator's band edges, were calculated once beforehand, and aren't among this design's timed runs.", "check_against_measurements": {"summary": "No measurement of wetting was found for these crystals, so the values are unchecked. On insulating oxides and halides, the same method's changes were 0.73 J/m² off, against 0.84 for predicting none.", "properties": {}}, "work_of_adhesion_J_per_m2": 2.4, "work_to_part_J_per_m2": 2.4, "work_to_part_before_sides_relax_J_per_m2": 2.59, "work_to_part_by_PET_MAD_J_per_m2": 1.84, "given_back_as_sides_relax_J_per_m2": {"film": 0.16, "ceramic": 0.03}, "contact_angle_degrees": 44, "metal_surface_energy_J_per_m2": 1.39, "ceramic_surface_energy_mean_of_both_faces_J_per_m2": 1.5, "first_layer_above_highest_ceramic_atom_angstrom": 1.86, "first_layer_to_nearest_ceramic_atom": {"Au–Si": {"least_angstrom": 2.3, "mean_angstrom": 2.67, "film_atoms": 14, "film_atoms_near_the_least": 10, "near_means_within_angstrom": 0.35}, "Au–Pt": {"least_angstrom": 2.86, "mean_angstrom": 3.17, "film_atoms": 14, "film_atoms_near_the_least": 9, "near_means_within_angstrom": 0.35}}, "in_the_top_angstrom_of_a_cell_of_the_bare_face": "2 Si and 2 Pt", "area_angstrom2": 116.6, "film_principal_strains": [0.0195, -0.0279], "angle_as_laid_between_film_shortest_in_plane_bond_and_face_shortest_repeat_degrees": 31.8, "k_mesh": [3, 2, 1], "crystals": ["PtSi is indexed in Pnma, with a = 5.602 Å, b = 3.598 Å, c = 5.934 Å, as DFT relaxed it. It started from the Crystallography Open Database's entry 2106969, which PET-MAD relaxed first."], "structure_relaxed_by_PET_MAD": {"cell_angstrom": [[5.602, 6.94, 0.0], [-11.204, 6.94, 0.0], [0.0, 0.0, 27.293]], "elements": ["Si", "Si", "Si", "Si", "Si", "Si", "Pt", "Pt", "Pt", "Pt", "Pt", "Pt", "Pt", "Pt", "Pt", "Pt", "Pt", "Pt", "Si", "Si", "Si", "Si", "Si", "Si", "Si", "Si", "Si", "Si", "Si", "Si", "Pt", "Pt", "Pt", "Pt", "Pt", "Pt", "Pt", "Pt", "Pt", "Pt", "Pt", "Pt", "Si", "Si", "Si", "Si", "Si", "Si", "Si", "Si", "Si", "Si", "Si", "Si", "Pt", "Pt", "Pt", "Pt", "Pt", "Pt", "Pt", "Pt", "Pt", "Pt", "Pt", "Pt", "Si", "Si", "Si", "Si", "Si", "Si", "Au", "Au", "Au", "Au", "Au", "Au", "Au", "Au", "Au", "Au", "Au", "Au", "Au", "Au", "Au", "Au", "Au", "Au", "Au", "Au", "Au", "Au", "Au", "Au", "Au", "Au", "Au", "Au", "Au", "Au", "Au", "Au", "Au", "Au", "Au", "Au", "Au", "Au", "Au", "Au", "Au", "Au", "Au", "Au", "Au", "Au", "Au", "Au", "Au", "Au", "Au", "Au", "Au", "Au", "Au", "Au"], "positions_angstrom": [[-3.781, 9.921, 5.501], [1.821, 2.981, 5.501], [-3.781, 2.981, 5.501], [-10.222, 6.449, 5.5], [0.982, 6.449, 5.5], [-4.62, 6.449, 5.5], [-2.814, 11.982, 6.463], [2.788, 5.042, 6.463], [-2.814, 5.042, 6.463], [-5.586, 8.509, 6.464], [0.016, 1.569, 6.464], [0.016, 8.509, 6.464], [-5.563, 4.416, 6.581], [-5.563, 11.356, 6.581], [0.04, 4.416, 6.581], [-2.838, 7.888, 6.579], [-8.44, 7.888, 6.579], [2.764, 7.888, 6.579], [-1.79, 9.931, 7.358], [-7.392, 9.931, 7.358], [-1.79, 2.991, 7.358], [-6.612, 6.46, 7.358], [4.593, 6.46, 7.358], [-1.009, 6.46, 7.358], [-3.863, 11.59, 8.529], [1.74, 4.65, 8.529], [-3.863, 4.65, 8.529], [-4.541, 8.12, 8.53], [-10.143, 8.12, 8.53], [1.061, 8.12, 8.53], [-8.436, 6.689, 9.333], [2.769, 6.689, 9.333], [-2.833, 6.689, 9.333], [-5.57, 10.158, 9.333], [0.032, 3.218, 9.333], [0.032, 10.158, 9.333], [-5.631, 6.135, 9.613], [-5.636, 13.065, 9.598], [-0.038, 6.128, 9.606], [-2.769, 9.594, 9.624], [-8.365, 9.592, 9.636], [-2.771, 2.659, 9.631], [-7.364, 4.701, 10.471], [-7.357, 11.63, 10.485], [-1.766, 4.703, 10.514], [-1.037, 8.167, 10.491], [-6.641, 8.16, 10.533], [-1.033, 1.229, 10.465], [-9.386, 6.394, 11.629], [1.824, 6.403, 11.628], [-3.782, 6.422, 11.658], [-4.597, 9.833, 11.644], [1.02, 2.917, 11.63], [-4.56, 2.935, 11.607], [-2.731, 8.468, 12.423], [-8.364, 8.444, 12.486], [2.858, 8.482, 12.434], [-5.634, 11.899, 12.373], [-0.017, 4.99, 12.389], [-5.626, 4.999, 12.344], [0.041, 7.845, 12.598], [-5.612, 7.826, 12.677], [0.024, 0.864, 12.568], [-2.783, 11.303, 12.584], [2.806, 4.36, 12.604], [-2.792, 4.402, 12.653], [-7.482, 6.408, 13.526], [3.797, 6.442, 13.425], [-1.741, 6.492, 13.532], [-0.88, 9.944, 13.464], [-6.564, 9.906, 13.543], [-0.952, 2.942, 13.418], [-12.908, 16.685, 15.664], [-14.406, 19.245, 15.374], [-4.794, 14.7, 15.342], [-7.219, 13.2, 15.72], [-8.864, 15.601, 15.338], [-10.406, 17.99, 15.106], [-11.828, 20.588, 15.541], [-13.696, 23.246, 15.426], [-6.372, 17.109, 15.699], [-8.183, 19.563, 15.582], [-9.586, 22.144, 15.14], [-16.692, 17.691, 15.526], [-4.063, 18.696, 15.213], [-11.257, 14.106, 15.401], [-13.217, 14.655, 17.632], [-14.802, 17.152, 17.637], [-16.335, 19.642, 17.62], [-7.58, 11.184, 17.665], [-9.264, 13.688, 17.603], [-10.791, 16.145, 17.552], [-12.38, 18.66, 17.651], [-13.979, 21.158, 17.547], [-6.797, 15.16, 17.718], [-8.459, 17.62, 17.603], [-10.004, 20.126, 17.642], [-11.561, 22.592, 17.58], [-4.346, 16.648, 17.625], [-5.995, 19.126, 17.63], [-12.778, 16.652, 19.743], [-14.379, 19.131, 19.743], [-4.775, 14.669, 19.743], [-7.176, 13.182, 19.743], [-8.776, 15.661, 19.743], [-10.377, 18.139, 19.743], [-11.978, 20.618, 19.743], [-13.578, 23.096, 19.743], [-6.376, 17.148, 19.743], [-7.976, 19.626, 19.743], [-9.577, 22.105, 19.743], [-16.78, 17.644, 19.743], [-3.975, 18.635, 19.743], [-11.178, 14.174, 19.743], [-13.178, 14.669, 21.793], [-14.779, 17.148, 21.793], [-16.38, 19.626, 21.793], [-7.576, 11.199, 21.793], [-9.177, 13.678, 21.793], [-10.777, 16.157, 21.793], [-12.378, 18.635, 21.793], [-13.979, 21.114, 21.793], [-6.776, 15.165, 21.793], [-8.376, 17.644, 21.793], [-9.977, 20.122, 21.793], [-11.578, 22.601, 21.793], [-4.375, 16.652, 21.793], [-5.975, 19.131, 21.793]]}, "structure_relaxed_by_DFT": {"cell_angstrom": [[5.602, 6.94, 0.0], [-11.204, 6.94, 0.0], [0.0, 0.0, 27.293]], "elements": ["Si", "Si", "Si", "Si", "Si", "Si", "Pt", "Pt", "Pt", "Pt", "Pt", "Pt", "Pt", "Pt", "Pt", "Pt", "Pt", "Pt", "Si", "Si", "Si", "Si", "Si", "Si", "Si", "Si", "Si", "Si", "Si", "Si", "Pt", "Pt", "Pt", "Pt", "Pt", "Pt", "Pt", "Pt", "Pt", "Pt", "Pt", "Pt", "Si", "Si", "Si", "Si", "Si", "Si", "Si", "Si", "Si", "Si", "Si", "Si", "Pt", "Pt", "Pt", "Pt", "Pt", "Pt", "Pt", "Pt", "Pt", "Pt", "Pt", "Pt", "Si", "Si", "Si", "Si", "Si", "Si", "Au", "Au", "Au", "Au", "Au", "Au", "Au", "Au", "Au", "Au", "Au", "Au", "Au", "Au", "Au", "Au", "Au", "Au", "Au", "Au", "Au", "Au", "Au", "Au", "Au", "Au", "Au", "Au", "Au", "Au", "Au", "Au", "Au", "Au", "Au", "Au", "Au", "Au", "Au", "Au", "Au", "Au", "Au", "Au", "Au", "Au", "Au", "Au", "Au", "Au", "Au", "Au", "Au", "Au", "Au", "Au"], "positions_angstrom": [[-3.781, 9.921, 5.501], [1.821, 2.981, 5.501], [-3.781, 2.981, 5.501], [-10.222, 6.449, 5.5], [0.982, 6.449, 5.5], [-4.62, 6.449, 5.5], [-2.814, 11.982, 6.463], [2.788, 5.042, 6.463], [-2.814, 5.042, 6.463], [-5.586, 8.509, 6.464], [0.016, 1.569, 6.464], [0.016, 8.509, 6.464], [-5.563, 4.416, 6.581], [-5.563, 11.356, 6.581], [0.04, 4.416, 6.581], [-2.838, 7.888, 6.579], [-8.44, 7.888, 6.579], [2.764, 7.888, 6.579], [-1.79, 9.931, 7.358], [-7.392, 9.931, 7.358], [-1.79, 2.991, 7.358], [-6.612, 6.46, 7.358], [4.593, 6.46, 7.358], [-1.009, 6.46, 7.358], [-3.863, 11.59, 8.529], [1.74, 4.65, 8.529], [-3.863, 4.65, 8.529], [-4.541, 8.12, 8.53], [-10.143, 8.12, 8.53], [1.061, 8.12, 8.53], [-8.436, 6.689, 9.333], [2.769, 6.689, 9.333], [-2.833, 6.689, 9.333], [-5.57, 10.158, 9.333], [0.032, 3.218, 9.333], [0.032, 10.158, 9.333], [-5.634, 6.136, 9.599], [-5.635, 13.064, 9.586], [-0.039, 6.127, 9.595], [-2.767, 9.592, 9.614], [-8.365, 9.589, 9.622], [-2.767, 2.656, 9.614], [-7.355, 4.7, 10.453], [-7.342, 11.625, 10.465], [-1.757, 4.702, 10.492], [-1.047, 8.164, 10.474], [-6.652, 8.161, 10.508], [-1.042, 1.224, 10.452], [-9.387, 6.418, 11.619], [1.822, 6.421, 11.607], [-3.782, 6.445, 11.634], [-4.605, 9.861, 11.629], [1.008, 2.947, 11.616], [-4.575, 2.967, 11.592], [-2.736, 8.477, 12.423], [-8.381, 8.458, 12.487], [2.841, 8.494, 12.431], [-5.63, 11.939, 12.363], [-0.021, 5.031, 12.376], [-5.641, 5.04, 12.335], [0.049, 7.877, 12.564], [-5.612, 7.865, 12.635], [0.022, 0.907, 12.552], [-2.803, 11.305, 12.54], [2.798, 4.361, 12.56], [-2.82, 4.402, 12.598], [-7.473, 6.414, 13.489], [3.797, 6.442, 13.375], [-1.739, 6.487, 13.489], [-0.903, 9.966, 13.414], [-6.572, 9.934, 13.502], [-0.985, 2.987, 13.385], [-12.909, 16.706, 15.607], [-14.388, 19.241, 15.311], [-4.792, 14.67, 15.296], [-7.201, 13.184, 15.66], [-8.851, 15.577, 15.291], [-10.373, 17.925, 15.006], [-11.762, 20.521, 15.474], [-13.734, 23.279, 15.343], [-6.335, 17.08, 15.659], [-8.225, 19.589, 15.524], [-9.573, 22.154, 15.045], [-16.656, 17.649, 15.457], [-4.074, 18.73, 15.115], [-11.273, 14.111, 15.345], [-13.217, 14.664, 17.523], [-14.813, 17.15, 17.558], [-16.33, 19.63, 17.521], [-7.583, 11.18, 17.56], [-9.27, 13.685, 17.498], [-10.79, 16.158, 17.456], [-12.388, 18.67, 17.562], [-13.978, 21.169, 17.42], [-6.806, 15.15, 17.62], [-8.453, 17.623, 17.502], [-10.0, 20.124, 17.58], [-11.572, 22.58, 17.46], [-4.346, 16.648, 17.552], [-5.997, 19.128, 17.524], [-12.791, 16.654, 19.593], [-14.391, 19.132, 19.593], [-4.788, 14.671, 19.593], [-7.188, 13.184, 19.593], [-8.789, 15.662, 19.593], [-10.39, 18.141, 19.593], [-11.99, 20.619, 19.593], [-13.591, 23.098, 19.593], [-6.388, 17.149, 19.593], [-7.989, 19.628, 19.593], [-9.589, 22.107, 19.593], [-16.792, 17.645, 19.593], [-3.987, 18.637, 19.593], [-11.19, 14.175, 19.593], [-13.191, 14.671, 21.643], [-14.791, 17.149, 21.643], [-16.392, 19.628, 21.643], [-7.589, 11.201, 21.643], [-9.189, 13.679, 21.643], [-10.79, 16.158, 21.643], [-12.39, 18.636, 21.643], [-13.991, 21.115, 21.643], [-6.788, 15.166, 21.643], [-8.389, 17.645, 21.643], [-9.99, 20.124, 21.643], [-11.59, 22.602, 21.643], [-4.387, 16.654, 21.643], [-5.988, 19.132, 21.643]]}, "run_times": ["search of a film's placings with PET-MAD (128 atoms): 73 s on 16 vCPUs (AMD EPYC).", "r²SCAN+rVV10 relaxation of a slab, 5 runs (56 to 128 atoms): 112 to 349 s each on 16 vCPUs (AMD EPYC, Intel Xeon)."]}